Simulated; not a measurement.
{"formula": "BaPr2CoS5", "space_group": "I4/mcm", "property": "lattice thermal conductivity", "of": {"temperature_K": 600}, "method": {"name": "the phonons' Boltzmann equation with three-phonon, four-phonon and isotope scattering but none by spins, and wave-like tunnelling between branches, on forces from r²SCAN", "program": "Our DFT code, phono3py 4.13 and FourPhonon 1.3, with our own scripts for the force constants", "known_error": "In our test of r²SCAN near 300 K on 7 crystals with such strongly damped phonons, it was typically a factor of 1.4 from the measured value, and mostly too low. None of those was a metal or a magnet, or held hydrogen."}, "notes": ["The conductivity is a mean over directions, for the perfect lattice as it is at 0 K, whether or not that survives to this temperature.", "The force constants were fitted to the forces in 66 randomly displaced supercells, with Born charges found by perturbation theory in our DFT code with PBEsol+U, on the crystal as relaxed in that, with a U of 3.32 eV on Co.", "The forces are those of the antiferromagnetic state that was calculated, at 0 K. Heat that the spins carry is left out, and so is their scattering of phonons. That scattering would lower the lattice's part, above all where the spins are disordered. In our test at 300 K, MnF₂, MnO and MnTe, and NiO and Fe₂O₃ with a U, came out at 0.7 to 1.4 times their measured conductivities, but Cr₂O₃ at 3.4 times.", "The strongest bonds set the cubic forces' share, which says little of a loosely held atom.", "The carriers' medians are weighted by the heat that each mode carries, and that of the free path needn't be the product of the other two. These medians follow whichever modes still carry the heat, so more scattering can raise them.", "Branches are counted from the lowest at each wavevector.", "The phonons' mesh has 490 wavevectors, and a listed mode's share of the heat is that of all its equivalent wavevectors together. The modes nearest Γ also stand for the longer waves that the mesh misses, so their shares, and those of the lowest frequencies, depend on the mesh.", "Tunnelling between branches is in the conductivity, and is left out of the shares of the heat and of the medians.", "The 4f levels of Pr, which scatter phonons and hold heat in a real crystal, are left out.", "An element's sites are numbered in the order in which the structure lists them.", "The heat capacity and the diffusivity too are the vibrations' alone.", "Wavevectors q are in the reciprocal axes of the conventional cell.", "Our tests of these vibrations against measurement had no crystal with a partly filled 4f shell in the core.", "The remaining notes are on the crystal's structure and ground state.", "Pr is calculated as trivalent, with its 4f electrons held in the core, so their moment and levels are left out. Its PAW file is pslibrary's, regenerated with an added f projector that was set by agreement with VASP.", "r²SCAN can choose the wrong magnetic order, or give one to a crystal that really has none."], "caution": "Some of these results are doubtful; see the notes after them.", "values": {"conductivity_W_per_m_K": 0.85, "conductivity_by_axis_W_per_m_K": {"a": 0.85, "b": 0.85, "c": 0.85}, "isotopically_pure_conductivity_W_per_m_K": 0.85, "conductivity_in_100_nm_grains_W_per_m_K": 0.76, "frequency_below_which_heat_is_carried_in_100_nm_grains_cm-1": {"50%": 46, "90%": 152}, "percent_of_heat_by_the_lowest_three_branches_in_100_nm_grains": 66, "lattice_thermal_diffusivity_mm2_per_s": 0.5, "isochoric_heat_capacity_MJ_per_m3_K": 1.72, "heat_carriers": {"median_free_path_nm": 8.8, "median_speed_km_per_s": 2.4, "median_lifetime_ps": 3.3, "percent_of_heat_capacity_that_carries_half_the_heat": 0.54}, "frequency_below_which_heat_is_carried_cm-1": {"50%": 40, "90%": 138}, "percent_of_heat_by_frequency_cm-1": {"0 to 20": 10, "20 to 40": 37, "40 to 60": 24, "60 to 80": 5, "80 to 100": 8, "100 to 120": 4, "120 to 140": 3, "140 to 160": 3, "160 to 180": 2, "180 to 200": 1, "over 200": 5}, "percent_of_heat_by_branch": {"1": 21, "2": 25, "3": 25, "4": 1, "5": 0, "6": 1, "7 to 54": 27}, "modes_that_carry_the_most_heat": [{"branch": 2, "at": "q = (1/7, 0, 0)", "equivalent_wavevectors": 4, "frequency_cm-1": 17, "speed_km_per_s": 2.8, "lifetime_ps": 25, "percent_of_heat": 5.4}, {"branch": 3, "at": "q = (1/7, 0, 0)", "equivalent_wavevectors": 4, "frequency_cm-1": 27, "speed_km_per_s": 4.5, "lifetime_ps": 9.7, "percent_of_heat": 5.2}, {"branch": 3, "at": "q = (0, 0, 1/5)", "equivalent_wavevectors": 2, "frequency_cm-1": 23, "speed_km_per_s": 4.7, "lifetime_ps": 20, "percent_of_heat": 4.5}, {"branch": 1, "at": "q = (1/7, 0, 1/5)", "equivalent_wavevectors": 8, "frequency_cm-1": 20, "speed_km_per_s": 2.5, "lifetime_ps": 15, "percent_of_heat": 4.1}, {"branch": 3, "at": "q = (1/7, 0, 1/5)", "equivalent_wavevectors": 8, "frequency_cm-1": 36, "speed_km_per_s": 4.4, "lifetime_ps": 4.9, "percent_of_heat": 4.0}, {"branch": 2, "at": "q = (1/7, 0, 1/5)", "equivalent_wavevectors": 8, "frequency_cm-1": 22, "speed_km_per_s": 2.7, "lifetime_ps": 11, "percent_of_heat": 3.5}, {"branch": 3, "at": "q = (1/7, 1/7, 1/5)", "equivalent_wavevectors": 8, "frequency_cm-1": 46, "speed_km_per_s": 4.2, "lifetime_ps": 3.7, "percent_of_heat": 2.5}, {"branch": 3, "at": "q = (1/7, 1/7, 0)", "equivalent_wavevectors": 4, "frequency_cm-1": 40, "speed_km_per_s": 4.3, "lifetime_ps": 5.5, "percent_of_heat": 2.3}], "heat_capacity_weighted_anharmonic_linewidth_percent_of_frequency": 7.3, "cubic_forces_at_classical_thermal_displacements_percent_of_harmonic": 26, "four_phonon_percent_of_heat_carrying_phonons_scattering": 14, "tunnelling_percent_of_conductivity": 31}, "structure": {"cell": {"a": 7.923, "c": 13.589}, "sites": [["Ba", "4a", 0, 0, 0.25], ["Pr", "8h", 0.1631, 0.6631, 0], ["Co", "4b", 0, 0.5, 0.25], ["S", "4c", 0, 0, 0], ["S", "16l", 0.1464, 0.6464, 0.3637]], "relaxed_in": "r²SCAN", "starting_structure": "a measured one from the Crystallography Open Database"}, "ground_state": {"method": "r²SCAN", "program": "our DFT code", "energy_above_hull_meV_per_atom": 0, "magnetic_order_without_4f_moments": "antiferromagnetic"}, "notes_on_the_results": {"notes": ["The conductivity would be 13% higher without four-phonon scattering, and unchanged in the relaxation-time approximation.", "Our own correction for the longest sound waves, which phono3py's mesh samples poorly, gives 10% of the conductivity.", "The grains' walls are taken to scatter every phonon. The conductivity in grains includes 0.27 W/(m K) of tunnelling, which was calculated again with the walls' scattering added to the modes' widths.", "Tunnelling isn't calculated again for the mean values without four-phonon scattering and with one isotope of each element, but is held at 0.27 W/(m K).", "By the fitted force constants, the lowest optical mode at Γ is 64 cm⁻¹, with 68% of its kinetic energy on Ba and 30% on Pr; and the lowest mode of the waves that double the cell, at q = (1/2, 0, 1/2), is 52 cm⁻¹, with 46% of its kinetic energy on Ba, 33% on Pr and 14% on S (10% on S2). A mode can be low because its atoms are heavy, so these shares needn't show which atom is held most loosely.", "At 600 K its phonons are strongly damped. Heat then also shifts their frequencies, which is left out, and can change the value by a third or more.", "A separate calculation of its harmonic spectrum, by frozen waves, found no imaginary mode at its own wavevectors.", "The remaining notes are on the crystal's structure and ground state.", "Without a U, the gap in r²SCAN of a compound with moments on an open d shell can be several times too narrow."]}, "run_times": {"this_property": ["Drawing of randomly displaced supercells: 1 s on 4 vCPUs (AMD EPYC).", "Our DFT code, r²SCAN single point, 70 runs (spin-polarised): from 21 s (54 atoms, 4 k-points) to 2.6 min (90 atoms, 12 k-points) on 16 vCPUs, summing to 65 min.", "Our DFT code, PBEsol+U single point, 5 runs (18 atoms, spin-polarised): from 15 s (16 k-points, light settings) to 73 s (5×5×5 k-mesh) on 4 vCPUs (AMD EPYC), summing to 2.6 min.", "Our DFT code, PBEsol+U search for the lowest filling of the orbitals, 2 runs (18 atoms, 2×2×2 k-mesh, spin-polarised, light settings): 11 to 76 s each on 4 vCPUs (AMD EPYC).", "Our DFT code, PBEsol+U relaxation (18 atoms, 3×3×3 k-mesh, spin-polarised, 7 steps): 2.9 min on 4 vCPUs (AMD EPYC).", "Our DFT code, PBEsol+U single point with band energies, 2 runs (18 atoms, 5×5×5 k-mesh, spin-polarised): 29 s (bands at 22 k-points) and 41 s (bands at 42 k-points) on 16 vCPUs (AMD EPYC).", "Our DFT code, PBEsol+U single point with band energies (18 atoms, 5×5×5 k-mesh, bands at 5 k-points, spin-polarised): 81 s on 4 vCPUs (AMD EPYC).", "Our DFT code, PBEsol+U DFPT permittivity and Born charges with their ground state (18 atoms, 75 k-points, 144-point k-mesh for the field's response in a reduced basis, spin-polarised): 7.5 min on 16 vCPUs (AMD EPYC).", "phono3py and FourPhonon, phonon Boltzmann transport with three-phonon scattering and randomly sampled four-phonon processes, after a fit of force constants to given forces (18 atoms, 490 three-phonon q-points): 3.2 min on 16 vCPUs (AMD EPYC).", "Together these used 21 vCPU-hours."]}}